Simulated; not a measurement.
{"formula": "Cu2In2Se3S", "space_group": "C2", "property": "point defect", "of": {"defect": "Co on Cu's site"}, "method": {"name": "r²SCAN supercell at one k-point, searched from several starting structures in PBEsol, corrected for its size, and set against HSE06's band edges", "program": "VASP 6.6.1, with our DFT code for the band edges and the permittivity, and pydefect 0.10.1 for the correction", "known_error": "Twenty-nine levels of Ti to Cu, nearly all in tetrahedral semiconductors, were 0.2 eV from measured ones on average, but both in gaps of over 3.5 eV were 0.8 too high; formation energies were 0.5 eV off for Schottky and Frenkel pairs, nearly all in halides, and a like calculation of neutral oxygen vacancies was 0.8 eV off."}, "notes": ["Charges from +4 to −2 were calculated, in a supercell of 48 atoms whose images lie 10.7 Å apart. There, at one mean-value k-point, away from Γ, VASP relaxed 37 defect structures with PBEsol, and then, with r²SCAN, the best at each charge that the defect held. A relaxation stops, often at its first step in the second functional, once it is predicted to gain under 4 meV more in the first or 8 meV in the second, and that gain is counted. One that runs out of steps may have up to 50 meV left. The size correction (after Kumagai and Oba) uses a static permittivity of 12.3 to 13.2 by axis, from our DFT code's perturbation theory with r²SCAN. That functional gives this crystal a direct gap of only 0.15 eV, so the permittivity is a rough one, from a coarse k-mesh that avoids the points of high symmetry.", "Only the nearest neighbours are listed, so longer bonds may be left out.", "The remaining notes are on the crystal's structure and ground state.", "r²SCAN puts Cu's and Ag's filled d levels too high, so such a compound's gap is typically 0.6 to 1.1 eV too narrow, and can close."], "caution": "Some of these results are doubtful; see the notes after them.", "values": {"host_band_gap_eV": 0.88, "stable_charges": [1, 0], "further_charges_may_be_stable": true, "transition_levels": [{"charges": "+1/0", "above_valence_band_eV": null, "below_conduction_band_eV": null}], "formation_energy_with_fermi_level_at_valence_band_top_eV": {"+1": -0.43, "0": null}, "formation_energy_with_fermi_level_in_mid_gap_eV": 0.01, "growth_for_these_energies": {"favours_the_defect": "most", "chemical_potentials_from_elements_at_0_K_eV": {"Co": 0.0, "Cu": -0.01}, "in_equilibrium_with": ["solid CuInS₂ from the Materials Project", "solid CuInSe₂ from the Materials Project", "solid CoS from our own calculations", "solid InSe from the Materials Project"]}, "unpaired_electrons": {"+1": 3}}, "structure": {"cell": {"a": 12.878, "b": 5.727, "c": 5.736, "beta": 116.42}, "sites": [["Cu", "4c", 0.118, 0, 0.8516], ["In", "4c", 0.1237, 0.4808, 0.3776], ["Se", "2a", 0, 0.7674, 0], ["Se", "4c", 0.2502, 0.2362, 0.2175], ["S", "2b", 0, 0.215, 0.5]], "relaxed_in": "r²SCAN", "starting_structure": "a calculated one, made by putting other elements into a structure from the Materials Project or the Crystallography Open Database and relaxing it with the learned potential PET-OMat"}, "ground_state": {"method": "r²SCAN", "program": "our DFT code", "energy_above_hull_meV_per_atom": 2, "magnetic_order": "none"}, "notes_on_the_results": {"notes": ["Aligned by the mean electrostatic potential, HSE06's valence-band top lies 0.60 eV below r²SCAN's, and its conduction-band bottom 0.13 eV above r²SCAN's, whose gap is 0.15 eV with the supercell's settings. Unless it is said below, a deep level stays put while those edges move, so its depth changes by that edge's shift.", "The level (+1/0) isn't given: a further electron may well be held like the one before it, but this method can't show how deeply. It isn't known whether the defect can turn negative.", "At a charge of +1, with three unpaired electrons and 84% of the atoms' spin on one Co, it has 1 S at 2.28 Å and 3 Se at 2.42 Å, where Cu had 1 S at 2.27 Å and 3 Se at 2.44 Å.", "These energies put the crystal 2 meV per atom above its competing phases of other formulas, which is within the functional's error, so it is taken as level with them, which narrows the chemical potentials' range or fixes them.", "Where Co has a partly filled d or f shell, its levels are less sure, since r²SCAN misplaces such a shell. At a charge of +2 a state with two unpaired electrons lay lowest in PBEsol, but had some of its charge in a band. So the one that was kept, with no unpaired electrons, may be an excited state, and that charge more stable than it seems.", "These further numbers aren't settled. By r²SCAN's own states, at +4, +2, +1, 0, −1 and −2, (+1/0) lies 0.03 eV inside the conduction band.", "These numbers aren't settled, and are only for information. With the Fermi level at the valence-band top, the formation energy came out at 2.09 eV at a charge of +4 and 0.44 eV or less at 0. A bound isn't a run's energy, but that of the next charge with a weakly bound carrier added.", "With the Fermi level at the valence-band top, the formation energy is 0.71 eV at a charge of +2 and 4.89 eV at −2. By these runs those charges are never stable, and in a larger cell the defect may not keep them.", "With the Fermi level less than 0.43 eV above the valence-band top its energy is below zero, so it would form until it had pushed the Fermi level back."]}, "run_times": {"this_property": ["Our DFT code, r²SCAN single point (8 atoms, 48 k-points): 13 s on 4 vCPUs (AMD EPYC).", "Our DFT code, HSE06 single point, 2 runs (8 atoms, 75 k-points): 71 s to 1.7 min each on 16 vCPUs (AMD EPYC).", "Our DFT code, HSE06 single point with band energies (8 atoms, 75 k-points, bands at 5 k-points): 98 s on 16 vCPUs (AMD EPYC).", "Our DFT code, r²SCAN single point with band energies (8 atoms, 5×5×5 k-mesh, bands at 4 k-points): 17 s on 4 vCPUs (AMD EPYC).", "Our DFT code, r²SCAN DFPT permittivity and Born charges with their ground state (8 atoms, 50 k-points): 2.9 min on 16 vCPUs (AMD EPYC).", "Our DFT code, r²SCAN DFPT Γ-point phonons with their ground state (8 atoms, 50 k-points): 15 min on 16 vCPUs (AMD EPYC).", "pydefect, finite-size charge corrections, 37 runs: 2 to 3 s each on 4 vCPUs, summing to 75 s.", "Its runs, timed or not, include those on the perfect crystal, and any on an element, but not those behind its hull of competing phases."]}}